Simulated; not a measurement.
{"formula": "C2H5LiS", "space_group": "P2_1/c", "property": "refractive index and optical absorption", "method": {"name": "r²SCAN+rVV10 by independent particles, moved to HSE06's gap, without excitons, local fields, phonons or spin–orbit coupling", "program": "dft", "known_error": "In our tests on 54 crystals with direct gaps over 1.2 eV, it missed the refractive index measured below the gap by 3% on average, while Abbe numbers were about a quarter too high, and absorption near the edge was often only half the measured."}, "notes": ["Local fields would lower the index and the absorption most for light polarised perpendicular to its layers. In our tests on four layered semiconductors, that index less the one within the layers was 0.2 to 0.6 too high, so a large birefringence may be half the real one, and a small one many times too small or of the wrong sign.", "Coordinates of k are in the reciprocal axes of the conventional cell.", "The remaining notes are on the crystal's structure and ground state.", "The gap in r²SCAN+rVV10 is typically 20 to 30% too narrow, by our tests."], "values": {"refractive_index_at_long_wavelengths": 1.68, "electronic_permittivity": 2.84, "refractive_index_at_589_nm": 1.71, "refractive_index_at_589_nm_by_polarisation": {"at 46° from c": 1.67, "along b": 1.73, "at 33° from a": 1.74}, "birefringence_at_long_wavelengths": 0.064, "birefringence_at_589_nm": 0.071, "abbe_number": 35, "onset_of_direct_absorption_at_1_per_μm_eV": 4.77, "onset_above_band_gap_eV": 0.29, "onset_of_direct_absorption_at_10_per_μm_eV": 5.54, "direct_absorption_at_589_nm_per_μm": 0, "efficiency_of_an_ideal_solar_cell_0.5_μm_thick_by_direct_absorption_percent": 0.0}, "structure": {"cell": {"a": 8.008, "b": 5.092, "c": 9.616, "beta": 102.57}, "sites": [["Li", "4e", 0.0062, 0.1473, 0.4034], ["C", "4e", 0.1869, 0.6907, 0.9696], ["C", "4e", 0.3421, 0.0861, 0.8149], ["H", "4e", 0.2579, 0.7295, 0.5715], ["H", "4e", 0.2722, 0.5502, 0.9331], ["H", "4e", 0.3096, 0.2388, 0.7335], ["H", "4e", 0.4181, 0.171, 0.9126], ["H", "4e", 0.4151, 0.5675, 0.276], ["S", "4e", 0.1423, 0.5497, 0.3452]], "relaxed_in": "r²SCAN+rVV10", "starting_structure": "a measured one from the Crystallography Open Database"}, "ground_state": {"method": "r²SCAN+rVV10", "program": "dft", "energy_above_hull_meV_per_atom": 265, "magnetic_order": "none"}, "notes_on_the_results": {"notes": ["Every transition is moved up by 0.90 eV, which makes the least direct gap 4.65 eV, as in HSE06. The band gap in HSE06 is 4.48 eV, and without phonons nothing is absorbed between the two.", "The transition across r²SCAN+rVV10's least direct gap, at the zone-boundary point k = (0.5, 0, 0), is forbidden or nearly so: its Kane energy 2|p|²/m is under 0.01 eV. The first transition at that point whose mean Kane energy is 1 eV or more lies 1.93 eV higher.", "Some polarisation reaches 1 per μm at 4.72 eV, and at 4.99 eV all of them do, a spread of 0.27 eV. The first polarisation lies at 35° from a and the last at 36° from c, 79° apart.", "Up to 12 eV, the mean ε₂, smoothed, has peaks of 1.6 at 6.7 eV, 3.9 at 10.4 eV and 4.0 at 11.7 eV.", "The onsets share the error of HSE06's gap. In our tests on crystals other than halides to which it gave 4 to 6 eV, HSE06 missed 14 measured band gaps by 0.4 eV on average, nearly always too narrow, and 28 edges of absorption by as much, either way.", "The remaining notes are on the crystal's structure and ground state.", "Its volume ends 6% smaller than in the measured structure from which it began. The calculation leaves out thermal and zero-point expansion."]}, "run_times": {"this_property": ["HSE06 single point with band energies (36 atoms, 18 k-points, bands at 6 k-points): 18 s on 16 vCPUs (AMD EPYC).", "r²SCAN+rVV10 single point with independent-particle optics, 2 runs (36 atoms, 48 k-points): 13 s (1 k-point for the optics, 56 empty bands) and 2.0 min (91 empty bands) on 16 vCPUs (AMD EPYC).", "Together these used 41 vCPU-minutes."]}}